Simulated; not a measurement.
{"material": "amorphous Nd₀.₈Hf₀.₂O₁.₁₆N₀.₂₉ on Ge", "family": "amorphous insulators on silicon, germanium and other cubic channels", "design": {"channel": "Ge", "host": "Nd", "guest": "Hf", "share": 0.2, "nitrogen": 0.2}, "what": "one cell of amorphous Nd₀.₈Hf₀.₂O₁.₁₆N₀.₂₉", "formula": "Hf8Nd32N12O46", "method": "Quenched from the melt with the learned potential PET-MAD, which also gave the vibrations, and relaxed with its cell in r²SCAN (our DFT code). The gap with vibrations is from one snapshot, so its difference from the gap at rest is noisy. A gap is at Γ. It passes over one filled level for every 20 anions, and up to as many empty ones that are spread over fewer than ten atoms. The optical permittivity is from r²SCAN in VASP.", "check_against_measurements": {"summary": "This method failed its check, against internal photoemission from one group on 12 channels and photoemission from seven groups on silicon. Between channels, a change in the insulator's conduction edge over the channel's valence edge was 0.68 eV off (root mean square), where 0.5 was allowed and predicting no change gives 0.70. A change of insulator was 0.69 eV off for electrons, against 0.64, and 0.87 for holes, against 0.92. Without silica, both were about twice as far off as predicting no change. Against internal photoemission, the conduction edges of insulators other than silica lay 0.5 eV too low on silicon, on average, and 0.5 eV too high on germanium. Barriers for holes were 0.7 eV too high on average, and Al₂O₃'s and HfO₂'s on silicon 0.9 to 2.3 eV too high. Nine of the alloy channels weren't compared, SiGe among them. The channel's gap, which the barrier for electrons subtracts, is unchecked, as are the density, the permittivity and the bonds.", "properties": {}}, "known_limit": "Where our DFT code holds a lanthanide's 4f shell in the core, it uses pslibrary's PAW files with an added f projector. That projector was set by agreement with VASP, so a repeat in VASP isn't wholly independent.", "caveats": ["The learned potential treated Nd as La. DFT has Nd with its 4f shell in the core, so the edges leave out any 4f levels.", "By our own rule, a cell is partly crystallised if its cations' strongest Bragg peak is over half a perfect crystal's. Glassy ones have 0.15 to 0.4 of it, and some lie between.", "The hybrid's gaps of these glasses can miss those of real films by about 2 eV either way. Silica's is 9.9 eV against a measured 8.9 (Afanas'ev and Stesmans, 2000)."], "quench_ps": 13.8, "partly_crystallised": false, "density_g_cm3": 7.026, "optical_permittivity_zz": 4.589, "gap_ev": {"r2scan": 2.735, "hse06": 3.495, "dielectric_dependent_pbe0": 3.982, "dielectric_dependent_pbe0_with_vibrations": 3.681}, "cations": {"Hf": {"anions_around": 5.0, "median_bond_angstrom": 2.065}, "Nd": {"anions_around": 6.094, "median_bond_angstrom": 2.416}}, "largest_force_left_ev_angstrom": 0.03, "structure_from_learned_potential": {"lattice_angstrom": [[12.038, 0.0, 0.0], [0.0, 12.038, 0.0], [0.0, 0.0, 12.038]], "sites_fractional": [["O", 0.6174, 0.0707, 0.792], ["Nd", 0.8171, 0.7351, 0.7479], ["Hf", 0.5771, 0.3928, 0.022], ["N", 0.9093, 0.9041, 0.0989], ["Nd", 0.7892, 0.6056, 0.0155], ["Nd", 0.2764, 0.0999, 0.2529], ["O", 0.2115, 0.7112, 0.268], ["O", 0.4219, 0.2069, 0.18], ["Nd", 0.0657, 0.5054, 0.9525], ["O", 0.4859, 0.7238, 0.1609], ["O", 0.5439, 0.4948, 0.4148], ["O", 0.4401, 0.8407, 0.9362], ["O", 0.9486, 0.5671, 0.7986], ["N", 0.4697, 0.3521, 0.9], ["Nd", 0.1567, 0.3517, 0.2282], ["Nd", 0.5697, 0.0949, 0.1536], ["O", 0.7217, 0.4719, 0.1368], ["O", 0.7289, 0.2698, 0.6837], ["O", 0.9727, 0.6309, 0.056], ["Hf", 0.6089, 0.861, 0.4927], ["Nd", 0.0567, 0.7715, 0.1429], ["Nd", 0.0018, 0.152, 0.5219], ["N", 0.29, 0.4795, 0.3758], ["O", 0.9291, 0.3614, 0.9529], ["O", 0.7911, 0.1156, 0.245], ["Nd", 0.0935, 0.6016, 0.662], ["O", 0.4699, 0.7637, 0.4605], ["O", 0.645, 0.2522, 0.0733], ["O", 0.9766, 0.1236, 0.727], ["Nd", 0.3438, 0.5921, 0.1121], ["N", 0.6888, 0.4617, 0.9078], ["Nd", 0.0598, 0.9337, 0.7556], ["O", 0.1377, 0.1889, 0.1231], ["Nd", 0.3868, 0.8254, 0.2911], ["N", 0.6225, 0.9986, 0.3872], ["O", 0.3872, 0.218, 0.6358], ["O", 0.8623, 0.9228, 0.8279], ["Nd", 0.2464, 0.33, 0.5344], ["Hf", 0.3189, 0.724, 0.8598], ["O", 0.5145, 0.4474, 0.6535], ["Nd", 0.3122, 0.4332, 0.823], ["Nd", 0.1063, 0.8935, 0.4101], ["Hf", 0.8171, 0.9728, 0.983], ["O", 0.4911, 0.4706, 0.149], ["Nd", 0.0503, 0.2009, 0.9015], ["Nd", 0.5392, 0.2529, 0.7544], ["O", 0.4189, 0.7181, 0.7168], ["Nd", 0.7832, 0.0692, 0.6994], ["O", 0.2291, 0.7032, 0.5151], ["O", 0.1408, 0.3523, 0.8278], ["Nd", 0.9958, 0.0688, 0.1738], ["Nd", 0.7715, 0.8803, 0.2467], ["O", 0.4051, 0.9715, 0.1641], ["N", 0.3239, 0.2258, 0.3928], ["O", 0.2365, 0.757, 0.0149], ["N", 0.6632, 0.9452, 0.0575], ["Nd", 0.5574, 0.8923, 0.7753], ["Nd", 0.8279, 0.4091, 0.7856], ["O", 0.7065, 0.7252, 0.1416], ["Nd", 0.6819, 0.4093, 0.5263], ["N", 0.7947, 0.5181, 0.4011], ["O", 0.0715, 0.3142, 0.4524], ["Nd", 0.4519, 0.3514, 0.3066], ["O", 0.056, 0.0648, 0.359], ["Hf", 0.9357, 0.4145, 0.3915], ["O", 0.8306, 0.0617, 0.5108], ["Nd", 0.8305, 0.3085, 0.1149], ["Hf", 0.1798, 0.6028, 0.3923], ["Nd", 0.4176, 0.5782, 0.538], ["Hf", 0.5825, 0.7975, 0.0347], ["Nd", 0.273, 0.9458, 0.0089], ["Nd", 0.3167, 0.8603, 0.5977], ["O", 0.1562, 0.9413, 0.1778], ["O", 0.7015, 0.7597, 0.3882], ["N", 0.6639, 0.7326, 0.8983], ["O", 0.8397, 0.2791, 0.4453], ["Nd", 0.453, 0.1125, 0.4906], ["O", 0.3053, 0.9565, 0.4086], ["N", 0.9729, 0.382, 0.2328], ["Nd", 0.5716, 0.5702, 0.7954], ["N", 0.0316, 0.5541, 0.4587], ["N", 0.6996, 0.8487, 0.6365], ["O", 0.9495, 0.8033, 0.3261], ["O", 0.2092, 0.4622, 0.0783], ["Hf", 0.7342, 0.138, 0.3976], ["O", 0.8834, 0.1241, 0.0061], ["O", 0.1272, 0.9748, 0.581], ["O", 0.2673, 0.493, 0.6361], ["O", 0.4853, 0.946, 0.598], ["Nd", 0.8693, 0.6827, 0.4674], ["O", 0.5991, 0.2414, 0.4181], ["O", 0.1261, 0.0254, 0.915], ["Nd", 0.645, 0.5875, 0.2758], ["O", 0.7394, 0.5571, 0.6739], ["O", 0.2449, 0.8595, 0.7842], ["O", 0.1987, 0.61, 0.8293], ["O", 0.4082, 0.594, 0.9252], ["O", 0.9845, 0.7618, 0.6397]]}, "structure_after_r2scan": {"lattice_angstrom": [[11.959, -0.084, -0.129], [-0.084, 11.564, -0.579], [-0.129, -0.579, 11.904]], "sites_fractional": [["O", 0.6425, 0.0355, 0.8309], ["Nd", 0.8429, 0.6962, 0.7688], ["Hf", 0.5474, 0.3475, 0.0297], ["N", 0.912, 0.9189, 0.1096], ["Nd", 0.7891, 0.6072, 0.0347], ["Nd", 0.2816, 0.1422, 0.1957], ["O", 0.2258, 0.7659, 0.2718], ["O", 0.4387, 0.243, 0.1339], ["Nd", 0.0761, 0.5328, 0.9137], ["O", 0.4585, 0.7346, 0.1451], ["O", 0.5438, 0.5007, 0.4222], ["O", 0.4408, 0.8324, 0.9307], ["O", 0.9596, 0.5159, 0.7551], ["N", 0.4718, 0.3203, 0.8785], ["Nd", 0.1036, 0.4116, 0.1982], ["Nd", 0.5778, 0.096, 0.176], ["O", 0.7911, 0.5095, 0.1886], ["O", 0.7078, 0.2329, 0.6912], ["O", 0.9466, 0.6819, 0.9578], ["Hf", 0.6204, 0.8655, 0.5007], ["Nd", 0.0591, 0.7837, 0.1245], ["Nd", 0.9628, 0.1694, 0.5518], ["N", 0.2833, 0.505, 0.2891], ["O", 0.9489, 0.3851, 0.9675], ["O", 0.7841, 0.1005, 0.2671], ["Nd", 0.0908, 0.5501, 0.6156], ["O", 0.4842, 0.7665, 0.4617], ["O", 0.655, 0.2329, 0.0808], ["O", 0.9723, 0.122, 0.7375], ["Nd", 0.3337, 0.5947, 0.1057], ["N", 0.6949, 0.4304, 0.9527], ["Nd", 0.068, 0.9229, 0.7519], ["O", 0.1299, 0.2264, 0.113], ["Nd", 0.4136, 0.8546, 0.2963], ["N", 0.597, 0.9921, 0.3795], ["O", 0.3628, 0.2141, 0.636], ["O", 0.8797, 0.909, 0.8396], ["Nd", 0.2163, 0.2676, 0.5099], ["Hf", 0.3183, 0.706, 0.8394], ["O", 0.5003, 0.4582, 0.6584], ["Nd", 0.325, 0.3936, 0.7708], ["Nd", 0.1298, 0.9341, 0.3874], ["Hf", 0.8191, 0.9774, 0.9918], ["O", 0.5024, 0.48, 0.1443], ["Nd", 0.0621, 0.2059, 0.9181], ["Nd", 0.538, 0.1775, 0.7545], ["O", 0.4242, 0.7161, 0.7049], ["Nd", 0.7877, 0.0244, 0.7119], ["O", 0.2432, 0.6915, 0.5134], ["O", 0.1688, 0.3526, 0.8623], ["Nd", 0.9894, 0.1108, 0.1989], ["Nd", 0.781, 0.8875, 0.2494], ["O", 0.4069, 0.9911, 0.1596], ["N", 0.3292, 0.2289, 0.3661], ["O", 0.224, 0.7459, 0.9897], ["N", 0.6678, 0.9462, 0.0749], ["Nd", 0.5716, 0.851, 0.7782], ["Nd", 0.8224, 0.3756, 0.8022], ["O", 0.6856, 0.726, 0.1569], ["Nd", 0.6684, 0.4154, 0.5444], ["N", 0.7951, 0.5289, 0.4452], ["O", 0.0308, 0.3572, 0.5354], ["Nd", 0.4379, 0.3789, 0.2978], ["O", 0.068, 0.1192, 0.3959], ["Hf", 0.9215, 0.4118, 0.4076], ["O", 0.8127, 0.0394, 0.5151], ["Nd", 0.8213, 0.3263, 0.0996], ["Hf", 0.1885, 0.6308, 0.3609], ["Nd", 0.4113, 0.5781, 0.5458], ["Hf", 0.5794, 0.796, 0.0409], ["Nd", 0.28, 0.9332, 0.9969], ["Nd", 0.323, 0.87, 0.6002], ["O", 0.1535, 0.9749, 0.1786], ["O", 0.7246, 0.7716, 0.3938], ["N", 0.6625, 0.7163, 0.9064], ["O", 0.8188, 0.2782, 0.4772], ["Nd", 0.4495, 0.1179, 0.477], ["O", 0.319, 0.9686, 0.4309], ["N", 0.9473, 0.3187, 0.2586], ["Nd", 0.574, 0.5298, 0.8317], ["N", 0.0412, 0.5516, 0.3972], ["N", 0.7135, 0.8321, 0.6438], ["O", 0.9732, 0.8137, 0.3186], ["O", 0.1221, 0.5763, 0.1104], ["Hf", 0.7211, 0.1345, 0.4148], ["O", 0.8913, 0.1367, 0.0173], ["O", 0.1377, 0.9555, 0.5825], ["O", 0.2632, 0.4477, 0.5808], ["O", 0.502, 0.9737, 0.6192], ["Nd", 0.8965, 0.7077, 0.4637], ["O", 0.5889, 0.2444, 0.4125], ["O", 0.1483, 0.0324, 0.9097], ["Nd", 0.6621, 0.5922, 0.3016], ["O", 0.7319, 0.5175, 0.7197], ["O", 0.2491, 0.8537, 0.7823], ["O", 0.2059, 0.5877, 0.7756], ["O", 0.3896, 0.5692, 0.9113], ["O", 0.9846, 0.7345, 0.6439]]}, "run_times": ["r²SCAN and HSE06 on the channel's crystal in our DFT code (8 atoms): 44 s on 16 vCPUs (Intel Xeon).", "melt, quench and vibrations of the glass with PET-MAD, 6 runs (98 atoms): 1,474 to 2,121 s each on 4 vCPUs (AMD EPYC).", "r²SCAN relaxation of the glass in our DFT code, 6 runs (98 atoms): 288 to 1,120 s each on 16 vCPUs (AMD EPYC, Intel Xeon).", "levels of the glass in our DFT code, once with HSE06 and twice with dielectric-dependent PBE0, 6 runs (98 atoms): 275 to 828 s each on 16 vCPUs (AMD EPYC, Intel Xeon).", "melt and quench of the insulator on the channel with PET-MAD, 10 runs (223 atoms): 652 to 1,247 s each on 16 vCPUs (AMD EPYC, Intel Xeon).", "r²SCAN relaxation of the stack in our DFT code, 10 runs (223 atoms): 467 to 997 s each on 16 vCPUs (AMD EPYC, Intel Xeon)."]}